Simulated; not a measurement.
{"formula": "LaNb2Al4", "space_group": "I4/mmm", "property": "plasma frequency and Fermi velocity", "method": {"name": "r²SCAN", "program": "The DFT code and BoltzTraP2 26.3.1", "known_error": "In our tests on 28 metals, its plasma frequencies missed the measured ones by 13% in the median and were mostly too high, most of all in the magnets Fe and FeSn, at 1.7 and 2.6 times the measured."}, "notes": ["BoltzTraP2 interpolated the bands from 405 irreducible k-points. The sums over the Fermi surface are at 300 K, without spin–orbit coupling. The plasma frequency is Drude's, unscreened. All electrons are taken to have one mean free path λ, which isn't calculated. Correlations that make electrons heavier are left out."], "values": {"plasma_frequency_eV": 3.69, "rms_fermi_velocity_1e5_m_per_s": 3.21, "resistivity_times_mean_free_path_1e-16_ohm_m2": 13.5, "lowest_plasma_frequency_eV": 3.25, "highest_plasma_frequency_eV": 4.43, "resistivity_times_mean_free_path_along_best_axis_1e-16_ohm_m2": 10.1, "resistivity_times_mean_free_path_along_worst_axis_1e-16_ohm_m2": 16.2}, "structure": {"cell": {"a": 7.046, "c": 5.469}, "sites": [["La", "2a", 0, 0, 0], ["Nb", "4d", 0, 0.5, 0.25], ["Al", "8h", 0.308, 0.308, 0]], "relaxed_in": "r²SCAN", "starting_structure": "a calculated one from the Alexandria database"}, "ground_state": {"method": "r²SCAN", "program": "dft", "energy_above_hull_meV_per_atom": 64, "magnetic_order": "none"}, "notes_on_the_results": {"notes": ["The plasma frequency is 3.25 eV in the ab plane and 4.43 along c, with a root mean square of 3.69. On their own k-mesh, these sums have 0.98 states per eV and atom at the Fermi level.", "The resistivity times λ is 16.2 × 10⁻¹⁶ Ω m² in the ab plane and 10.1 along c, with a harmonic mean of 13.5."]}, "run_times": {"this_property": ["r²SCAN single point with band energies, 2 runs (7 atoms, 7×7×7 k-mesh): 17 s (bands at 150 k-points) and 19 s (bands at 75 k-points) on 4 vCPUs (Intel Xeon).", "r²SCAN single point with band energies, 3 runs (7 atoms, 7×7×7 k-mesh): from 10 s (bands at 405 k-points) to 21 s (bands at 320 k-points) on 16 vCPUs (Intel Xeon), summing to 41 s.", "BoltzTraP2, band interpolation and Boltzmann transport, 3 runs (7 atoms): from 3 s (5 bands, 75 irreducible k-points) to 6 s (7 bands, 405 irreducible k-points) on 4 vCPUs (Intel Xeon), summing to 15 s.", "Together these used 14 vCPU-minutes."]}}